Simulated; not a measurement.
{"title": "HF turning NH₂ into NH₃, on bare ZrN(100) (after 2 HF)", "sort": "an anion's removal by an acid", "process": "chemical etching, by neutral molecules or atoms in a vacuum, with no ions, light or solvent", "equation": "*Zr + *NH₂ + HF(g) → *Zr–F + NH₃(g)", "notation": "A star marks an atom that is bound to the rest of the solid, a dot a dangling bond, and (g) one molecule or atom in the gas. A cation is written with every halogen that touches it, shared ones included, and without its other anions, so that isn't its valence.", "surface": "bare ZrN(100). The surface had already been through *Zr + *N + HF(g) → *Zr–F + *N–H. Then came *Zr + *NH + HF(g) → *Zr–F + *NH–H. Each earlier step gave the lowest such product that a search found, whatever its barrier.", "molecules": ["HF, hydrogen fluoride"], "series": [{"series": "A molecule parts over two of the surface's atoms (the etchant: HF; the proton's relay: none; the earlier steps: 2 × HF on one anion; the atoms to which its halves are drawn: a cation and NH₂)", "what_changes": "the surface and its site", "here": "bare ZrN(100); Zr and NH₂"}, {"series": "A molecule parts over two of the surface's atoms (the etchant: HX; the proton's relay: none; the surface: bare ZrN(100); the earlier steps: 2 × HX on one N; the atoms to which its halves are drawn: Zr and NH₂)", "what_changes": "the halogen X", "here": "F"}], "method": {"slab": "The slab was cut from the bulk crystal, with 4 atomic layers. The lowest 2 are held at the bulk's places. For this record DFT relaxed all but the 52 held atoms of the slab's 108 (Zr₅₂N₅₂H₂F₂), in a periodic cell of 11.67 by 11.67 Å at 90° (1.36 nm²) that is 25 Å high.", "dft": "Plane-wave PAW DFT, with a cutoff of 570 eV (around which the plane waves fade out), a 3×3 mesh of k-points centred on Γ, Gaussian smearing of 0.2 eV and a dipole correction. Each gas is one molecule in a box, at the same cutoff. Structures were converged on r²SCAN+rVV10's own forces, to 0.03 eV/Å unless a doubt says otherwise, by our optimiser, in which a learned potential only chooses the next point. Each energy is then a single point with a search for lower electronic states, magnetic ones included. The values in rev-vdW-DF2 and RPBE are such single points on r²SCAN+rVV10's structures, and not those methods' own minima or saddles. RPBE has no dispersion term, so can put a state that dispersion binds, as it does a large adsorbed molecule, far too high.", "search": "Paths were searched with the potential PET-MAD (PET-MAD-S 1.6, learned from r²SCAN without spin), with D3(BJ) added. From 4 choices of reacting atoms it relaxed 98 poses with the bonds half made, tried to climb from 4 of them to saddles, and drove the bonds from 10 other starts, and found 5 paths, repeats included. The choices were of these sorts: over two bonded atoms; over two atoms that aren't bonded. 2 of the lowest paths were then tried in DFT. The record gives one that runs downhill from the gas if there is one, and otherwise the lowest, preferring those without side reactions. Each saddle has a negative curvature in DFT, and was followed down on both sides. A lower path, or another reaction altogether, may exist. Any barrier between the gas and the path's start wasn't searched for in DFT. Beside those counts, a second search from 24 new starts, with another learned potential, offered DFT one further path. The path that is given came from it. DFT also relaxed an adsorbed form that was built from a like step's. That gave the adsorbed complex. DFT also relaxed another form of the surface before the step, which was built from another halogen's case.", "zero_point_terms": "They are harmonic, from the vibrations of 14 atoms at and around the reacting bonds, with all the others held.", "warnings": "The optimiser's points go through the program's interface for dynamics, which can warn of a trajectory's energy whenever the search jumps to an unrelated structure. A real change of electronic state at a given structure shows against its single point, and is then listed as a doubt."}, "known_errors": ["This sort of step hasn't been checked against measurements. Where 17 saddles from the same search were set against experiments, mostly for small molecules on silicon and metals, r²SCAN+rVV10's energy from the gas was off by 0.38 eV on average (70% of their mean size), and too low in 16. In a related check of 14 measured bonds of H, O, Cl and I atoms to metals, r²SCAN+rVV10 overbound by a mean 12% (28% in the four with a halogen), where RPBE erred by 5%.", "In a random 44 steps with a whole barrier, a harder search from another seed moved that by a mean 0.04 eV (3%), and lowered no highest saddle by over 0.05 eV, but in two it found only a barrier 0.3 or 0.5 eV (5 or 48%) higher. Of eight with a partial or stray path, it lowered one by 1.05 eV (75% of those barriers' mean). Of 11 with no barrier, it gave a saddle in one. ", "Energies are electronic ones, extrapolated to no smearing, with no zero-point, thermal or entropy terms and no spin–orbit coupling. They hold for this slab and coverage, and the slab's size wasn't varied for this case.", "A surface that earlier steps prepared may not be in its lowest form. "], "reacting_bonds": {"mechanism_searched": "The molecule's F goes to Zr. Its H goes to NH₂, which leaves as NH₃.", "site_and_mechanism": "over two bonded atoms", "bonds_to_form": ["Zr80–F109", "N92–H110"], "bonds_to_break": ["F109–H110"], "bonds_free_to_break_or_stay": ["N92–Zr80", "N92–Zr84"]}, "outcome": "One saddle was found on the path. The step's largest rise is from the path's end to the products apart.", "values": [{"quantity": "barrier", "definition": "The energy of the saddle less that of the adsorbed complex. The path itself starts 0.37 eV above the latter, and no barrier between those two was calculated.", "eV": {"r²SCAN+rVV10": 0.72, "rev-vdW-DF2": 0.67, "RPBE": 0.64}, "agreement": "The slab's 2 methods with dispersion span 0.05 eV, or 7% of r²SCAN+rVV10's value.", "zero_point_term_to_add_eV": {"r²SCAN+rVV10": 0.01}}, {"quantity": "saddle's energy from the gas", "definition": "The energy of the saddle less that of the reactants apart. It's negative where the saddle lies below the gas's level.", "eV": {"r²SCAN+rVV10": -0.6, "rev-vdW-DF2": -0.47, "RPBE": -0.11}, "agreement": "The slab's 2 methods with dispersion agree on the sign, and span 0.13 eV, or 22% of r²SCAN+rVV10's value. RPBE, without dispersion, has the same sign as r²SCAN+rVV10.", "zero_point_term_to_add_eV": {"r²SCAN+rVV10": 0.05}}, {"quantity": "reverse barrier", "definition": "The energy of the saddle less that of the path's end.", "eV": {"r²SCAN+rVV10": 1.58, "rev-vdW-DF2": 1.55, "RPBE": 1.72}, "agreement": "The slab's 2 methods with dispersion span 0.03 eV, or 2% of r²SCAN+rVV10's value.", "zero_point_term_to_add_eV": {"r²SCAN+rVV10": -0.1}}, {"quantity": "largest rise", "definition": "Each method's own largest rise from one state to a later one, between the reactants and the products, among the states that it calculated. In r²SCAN+rVV10 it's from the path's end to the products apart. In r²SCAN+rVV10 its surface after the step lies 0.43 eV above the lowest product found, so a better way to the gas may need up to that much less.", "eV": {"r²SCAN+rVV10": 1.74, "rev-vdW-DF2": 1.62, "RPBE": 1.05}, "agreement": "The slab's 2 methods with dispersion span 0.12 eV, or 7% of r²SCAN+rVV10's value.", "zero_point_term_to_add_eV": {"r²SCAN+rVV10": -0.13}}, {"quantity": "adsorption energy", "definition": "The energy of the adsorbed complex less that of the reactants apart. It's negative where the gas binds, before it reacts. Only places near the reacting sites were searched.", "eV": {"r²SCAN+rVV10": -1.32, "rev-vdW-DF2": -1.14, "RPBE": -0.75}, "agreement": "The slab's 2 methods with dispersion agree on the sign, and span 0.18 eV, or 14% of r²SCAN+rVV10's value. RPBE, without dispersion, has the same sign as r²SCAN+rVV10.", "zero_point_term_to_add_eV": {"r²SCAN+rVV10": 0.04}}, {"quantity": "reaction energy"}, {"quantity": "reaction energy to the lowest product found"}, {"quantity": "reaction energy before anything leaves"}, {"quantity": "desorption energy of what leaves", "definition": "The energy of the products apart less that of the path's end. It includes the surface's relaxation afterwards, and no barrier to it was searched for. In r²SCAN+rVV10 its surface after the step lies 0.43 eV above the lowest product found, so a better way to the gas may need up to that much less.", "eV": {"r²SCAN+rVV10": 1.74, "rev-vdW-DF2": 1.62, "RPBE": 1.05}, "agreement": "The slab's 2 methods with dispersion agree on the sign, and span 0.12 eV, or 7% of r²SCAN+rVV10's value. RPBE, without dispersion, has the same sign as r²SCAN+rVV10.", "zero_point_term_to_add_eV": {"r²SCAN+rVV10": -0.13}}, {"quantity": "reaction energy, from a lower form of the surface"}], "rate_constants": {"about": "log₁₀ of rates in s⁻¹ over one saddle at one site, by harmonic transition-state theory. Each takes its method's energies, and r²SCAN+rVV10's quantum vibrations of the atoms that the zero-point terms cover, with those under 50 cm⁻¹ raised to that. The spread is that of the methods with dispersion. It isn't the whole error, since tunnelling, other paths, anharmonic motion and the other atoms' entropy are left out. None is given where a barrier is too low for the theory, or from a molecule that the method binds by under 3kT. They haven't been checked against measurements, and aren't rates of growth or etching.", "tables": [{"of": "From the adsorbed complex over the saddle. The molecule can desorb instead, so this doesn't rank gases by how readily they react. The products lie above this saddle, so the whole step can be far slower.", "rates": [{"celsius": 25, "log10_per_second": {"r²SCAN+rVV10": 0.7, "rev-vdW-DF2": 1.5, "RPBE": 2.1}, "spread_in_decades": 0.8}, {"celsius": 250, "log10_per_second": {"r²SCAN+rVV10": 6.3, "rev-vdW-DF2": 6.8, "RPBE": 7.1}, "spread_in_decades": 0.5}, {"celsius": 600, "log10_per_second": {"r²SCAN+rVV10": 9.4, "rev-vdW-DF2": 9.6, "RPBE": 9.8}, "spread_in_decades": 0.2}]}, {"of": "Backwards from the path's end over the saddle. The molecule can desorb instead, so this doesn't rank gases by how readily they react.", "rates": [{"celsius": 25, "log10_per_second": {"r²SCAN+rVV10": -12.5, "rev-vdW-DF2": -12.0, "RPBE": -15.0}, "spread_in_decades": 0.5}, {"celsius": 250, "log10_per_second": {"r²SCAN+rVV10": -1.6, "rev-vdW-DF2": -1.3, "RPBE": -3.0}, "spread_in_decades": 0.3}, {"celsius": 600, "log10_per_second": {"r²SCAN+rVV10": 4.2, "rev-vdW-DF2": 4.4, "RPBE": 3.4}, "spread_in_decades": 0.2}]}]}, "notes": ["RPBE's values are less sure, since the program warned of the path's end (density in vacuum)."], "states": {"about": "All of these are r²SCAN+rVV10's, unless a key names another method. An atom's number is its place in the cell, and a bonded neighbour is any atom within about 1.3 times the sum of the covalent radii, which at a saddle can be a mere contact. Energies count from the surface before the step, with any arriving gas far away. An imaginary wavenumber is from DFT's curvature along a direction that the optimiser's model gave, so its size is a lower limit. Stiff vibrations are the harmonic ones above 1300 cm⁻¹, of the atoms around the reacting bonds alone. Where a molecule has no bound empty level, its LUMO is a state of its box. A d band's centre is taken from 10 eV below the Fermi level to 5 eV above. The dipole is the whole cell's, and is positive where its positive end is on top.", "in_order": [{"state": "the surface before the step", "is": "a minimum", "lengths_Å": {"N92–Zr80": 2.29, "N92–Zr84": 2.29}, "stiff_vibrations_per_cm": [1546, 3399, 3492], "bonded_neighbours_Å": {"Zr80": "N94 2.23, N67 2.26, N92 2.29, N102 2.32, N93 2.34", "Zr84": "N97 2.24, N71 2.26, N92 2.29, N96 2.31, N93 2.34", "N92": "H106 1.02, H108 1.02, Zr80 2.29, Zr84 2.29"}, "bader_charges_e": {"Zr80": 1.92, "Zr84": 1.92, "N92": -1.4}, "work_function_eV": 3.0, "d_band_centres_from_the_fermi_level_eV": {"Zr80": 0.96, "Zr84": 0.96}, "dipole_e_Å": -0.22}, {"state": "the arriving gas", "is": "a molecule of HF", "lengths_Å": {"F109–H110": 0.92}, "stiff_vibrations_per_cm": [4095], "bonded_neighbours_Å": {"F109": "H110 0.92", "H110": "F109 0.92"}, "bader_charges_e": {"F109": -0.72, "H110": 0.72}, "homo_lumo_gap_eV": {"r²SCAN+rVV10": 9.73}}, {"state": "the adsorbed complex", "is": "a minimum off the path, the lowest that was found with the gas whole, which may lie at another site", "energy_eV": -1.32, "lengths_Å": {"F109–H110": 1.12, "F109–Zr83": 2.19, "H110–F107": 1.16}, "stiff_vibrations_per_cm": [1403, 1538, 3421, 3558], "bonded_neighbours_Å": {"Zr83": "N95 2.17, N70 2.25, N96 2.28, N104 2.32, F109 2.19", "F107": "H110 1.16, Zr79 2.18", "F109": "H110 1.12, Zr83 2.19", "H110": "F109 1.12, F107 1.16"}, "bader_charges_e": {"Zr83": 1.92, "F107": -0.79, "F109": -0.78, "H110": 0.73, "sum over the atoms from the gas": -0.05}, "work_function_eV": 3.03, "dipole_e_Å": -0.25, "other_bonds_since_the_reactants": "Zr82–F105, Zr83–F109 and F107–H110 formed, and Zr83–F105 parted"}, {"state": "the path's start", "is": "a minimum", "energy_eV": -0.95, "lengths_Å": {"Zr80–F109": 2.41, "N92–H110": 2.7, "F109–H110": 1.02, "N92–Zr80": 2.34, "N92–Zr84": 2.21}}, {"state": "the saddle", "is": "a saddle", "energy_eV": -0.6, "lengths_Å": {"Zr80–F109": 2.48, "N92–H110": 1.92, "F109–H110": 0.96, "N92–Zr80": 2.39, "N92–Zr84": 2.29}, "angles_deg": {"H110–F109–Zr80": 81, "N92–Zr80–F109": 66, "F109–H110–N92": 130, "Zr80–N92–H110": 70, "Zr84–N92–H110": 158}, "imaginary_wavenumber_per_cm": 401, "stiff_vibrations_per_cm": [1538, 3356, 3376, 3461], "bonded_neighbours_Å": {"Zr80": "N94 2.23, N67 2.29, N93 2.31, N102 2.35, N92 2.39, F109 2.48", "Zr84": "N97 2.22, N71 2.25, N92 2.29, N96 2.30, N93 2.34", "N92": "H106 1.02, H108 1.02, Zr84 2.29, Zr80 2.39", "F109": "H110 0.96, Zr80 2.48", "H110": "F109 0.96"}, "bader_charges_e": {"Zr80": 1.95, "Zr84": 1.92, "N92": -1.4, "F109": -0.78, "H110": 0.73}, "work_function_eV": 2.97, "dipole_e_Å": -0.2}, {"state": "the path's end", "is": "a minimum", "energy_eV": -2.18, "lengths_Å": {"Zr80–F109": 1.98, "N92–H110": 1.03, "F109–H110": 1.85, "N92–Zr80": 3.75, "N92–Zr84": 2.37}, "stiff_vibrations_per_cm": [1633, 1671, 3314, 3376, 3541], "bonded_neighbours_Å": {"Zr80": "F109 1.98, N94 2.17, N93 2.31, N102 2.31, N67 2.37", "Zr84": "N97 2.16, N71 2.27, N96 2.30, N93 2.31, N92 2.37", "N92": "H108 1.01, H106 1.02, H110 1.03, Zr84 2.37", "F109": "Zr80 1.98", "H110": "N92 1.03"}, "bader_charges_e": {"Zr80": 2.04, "Zr84": 1.9, "N92": -1.24, "F109": -0.76, "H110": 0.47}, "work_function_eV": 3.05, "dipole_e_Å": -0.27}, {"state": "the surface after the step", "is": "a minimum", "lengths_Å": {"Zr80–F109": 1.94}, "bonded_neighbours_Å": {"Zr80": "F109 1.94, N94 2.18, N93 2.30, N102 2.32, N67 2.40", "Zr84": "N71 2.17, N97 2.17, N96 2.29, N93 2.30", "F109": "Zr80 1.94"}, "bader_charges_e": {"Zr80": 2.06, "Zr84": 1.75, "F109": -0.74}, "work_function_eV": 3.54, "dipole_e_Å": -0.63}, {"state": "the leaving gas", "is": "a molecule of NH₃", "lengths_Å": {"N92–H110": 1.01}, "stiff_vibrations_per_cm": [1669, 1669, 3475, 3591, 3592], "bonded_neighbours_Å": {"N92": "H106 1.01, H108 1.01, H110 1.01", "H110": "N92 1.01"}, "bader_charges_e": {"N92": -1.05, "H110": 0.35}, "homo_lumo_gap_eV": {"r²SCAN+rVV10": 6.23}}]}, "structures": {"about": "Positions in Å of the reacting groups and the atoms that hold them, with the vacuum along +z. The minima and saddles are r²SCAN+rVV10's. The slab is periodic in its plane, so two bonded atoms may be printed a cell apart.", "the path's start": "N67 0.00 0.00 10.67; N71 2.70 -1.80 10.62; Zr80 0.03 0.03 13.00; Zr84 2.76 -1.77 12.88; N92 1.27 -1.31 14.46; N93 2.30 0.55 12.82; N94 -0.45 2.23 12.89; N96 3.15 -4.02 12.88; N97 4.93 -1.34 12.89; N102 -2.26 -0.45 12.80; H106 0.81 -2.08 14.96; H108 1.61 -0.66 15.17; F109 -0.99 0.07 15.18; H110 -1.30 -0.90 15.17", "the saddle": "N67 0.00 0.00 10.65; N71 2.70 -1.80 10.63; Zr80 0.03 0.06 12.94; Zr84 2.74 -1.76 12.88; N92 1.18 -1.35 14.51; N93 2.29 0.54 12.85; N94 -0.45 2.23 12.87; N96 3.15 -4.03 12.88; N97 4.92 -1.35 12.90; N102 -2.26 -0.45 12.84; H106 0.85 -2.20 14.95; H108 1.69 -0.81 15.21; F109 -0.72 0.31 15.29; H110 -0.36 -0.58 15.34", "the path's end": "N67 0.00 0.00 10.64; N71 2.69 -1.80 10.62; Zr80 -0.03 0.13 13.01; Zr84 2.82 -1.77 12.89; N92 2.27 -1.87 15.19; N93 2.25 0.47 12.87; N94 -0.45 2.25 12.87; N96 3.16 -4.05 12.87; N97 4.94 -1.34 12.92; N102 -2.26 -0.44 12.85; H106 1.87 -2.80 15.39; H108 3.02 -1.71 15.85; F109 0.11 -0.08 14.97; H110 1.53 -1.19 15.38"}, "run_times": ["search for the lowest product with the learned potential PET-MAD and D3(BJ), 2 runs (106 to 108 atoms): 121 to 537 s each on 16 vCPUs (AMD EPYC, Intel Xeon).", "r²SCAN+rVV10 relaxation, with the learned potential PET-MAD choosing the steps, 12 runs (104 to 110 atoms): 193 to 676 s each on 16 vCPUs (AMD EPYC, AMD EPYC 9755, Intel Xeon, Intel Xeon 6975P-C).", "r²SCAN+rVV10 single point, with a search for lower electronic states, 15 runs (104 to 110 atoms): 777 to 3,887 s each on 16 vCPUs (AMD EPYC, AMD EPYC 9755, Intel Xeon).", "r²SCAN+rVV10 relaxation of a molecule in the DFT code, with the learned potential PET-MAD choosing the steps, 3 runs (2 to 4 atoms): 11 to 28 s each on 8 vCPUs (AMD EPYC, Intel Xeon).", "r²SCAN+rVV10 single point of a molecule in the DFT code, with a search for lower electronic states, 3 runs (2 to 4 atoms): 17 to 22 s each on 8 vCPUs (AMD EPYC, AMD EPYC 9755).", "relaxations with the learned potential PET-MAD and D3(BJ) (108 atoms): 158 s on 8 vCPUs (Intel Xeon).", "search for the step's paths with the learned potential PET-MAD and D3(BJ) (110 atoms): 3,200 s on 16 vCPUs (AMD EPYC).", "starts for a second search with the learned potential PET-MAD and D3(BJ) (110 atoms): 169 s on 8 vCPUs (Intel Xeon).", "searches for saddles and their ends with a learned potential, and not DFT (110 atoms): 52 s on one shared H100.", "single points on a second search's paths with the learned potential PET-MAD and D3(BJ) (110 atoms): 62 s on 4 vCPUs (AMD EPYC).", "r²SCAN+rVV10 search for saddles and their ends in the DFT code, with the learned potential PET-MAD choosing the steps (110 atoms): 1,972 s on 16 vCPUs (AMD EPYC).", "rev-vdW-DF2 single point, with a search for lower electronic states, 3 runs (106 to 108 atoms): 387 to 932 s each on 16 vCPUs (AMD EPYC, AMD EPYC 9755).", "RPBE single point, with a search for lower electronic states, 3 runs (106 to 108 atoms): 367 to 968 s each on 16 vCPUs (AMD EPYC, AMD EPYC 9755, Intel Xeon).", "rev-vdW-DF2 single point of a molecule in the DFT code, with a search for lower electronic states, 2 runs (2 to 4 atoms): 9 to 10 s each on 8 vCPUs (AMD EPYC).", "RPBE single point of a molecule in the DFT code, with a search for lower electronic states, 2 runs (2 to 4 atoms): 6 to 7 s each on 8 vCPUs (AMD EPYC).", "rev-vdW-DF2 single points on 4 structures in the DFT code, with a search for lower electronic states (110 atoms): 3,820 s on 16 vCPUs (AMD EPYC 9755).", "RPBE single points on 4 structures in the DFT code, with a search for lower electronic states (110 atoms): 4,843 s on 16 vCPUs (AMD EPYC 9755).", "r²SCAN+rVV10 force constants by finite differences in the DFT code, 5 runs (106 to 110 atoms): 2,550 to 7,913 s each on 16 vCPUs (AMD EPYC, AMD EPYC 9755, Intel Xeon).", "r²SCAN+rVV10 force constants by finite differences in the DFT code, 2 runs (2 to 4 atoms): 25 to 42 s each on 8 vCPUs (AMD EPYC)."]}